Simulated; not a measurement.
{"conductor": "Co (hcp)", "space_group": "P6_3/mmc (194)", "shape": "a free-standing wire along [10-10]", "atoms_in_the_bare_cut's_repeat": "Co28", "nominal_diameter_nm_at_PBEsol's_lattice": 0.93, "series": ["The wires of Co (hcp) along [10-10]"], "about": "The ballistic conductance counts the channels that are open along the current, with the atoms at rest. It's the most that this perfect periodic structure could pass, with ideal contacts, and isn't a resistivity: a real line conducts far less once it's longer than a mean free path, and roughness can scatter its surface's states most.", "method": "Plane-wave PAW DFT in VASP, in PBEsol, r²SCAN and RPBE, at 450 eV, with the datasets Co, about 11 Å of vacuum and no dipole correction. The structure is PBEsol's, and in r²SCAN and RPBE it's scaled evenly to that method's own bulk volume, without being relaxed again. The self-consistent run, which gives the work function, has a Gaussian smearing of 0.06 eV, and k-points that span 60 Å or more. In its fixed potential we took the bands and their slopes at 45 k-points in PBEsol, on a mesh that is 3 times as fine near the Fermi level. Our own script then continued each level linearly across its cell of that mesh, found the chemical potential at 300 K, and averaged the number of open channels over the electrons' energies. The bulk's values are calculated likewise, along the same direction. The nominal diameter and cross-section are those of a cylinder that holds the conductor's atoms at the bulk's mean volume for an atom. The excess energy is at 0 K, over as much of the bulk crystal as its atoms make. 1 fΩ m² is 10⁻¹⁵ Ω m², and one quantum is 77.5 µS.", "structure_found_by": "Of the round cuts of about this diameter through the crystal, we took the one that breaks the fewest bonds for its girth, by a count of bonds and not by DFT. It keeps PBEsol's bulk lattice along its axis, in the shortest repeat. PBEsol relaxed all its atoms, both as cut and from a shaken start with no symmetry. The shaken one ended no lower, to within 9 meV, so PBEsol then relaxed the other. Longer repeats and other packings weren't searched, so it needn't be the lowest form, and a real wire might reconstruct or break up. PBEsol's relaxation has 0.1 eV of smearing, and k-points that span 40 Å or more. With those it also tried a start with parallel moments and one with mixed signs. As in the bulk, it was relaxed with moments, and the lowest state was kept. The other methods start from its moments. Each method's final run also started from larger moments, whose state is taken, with no further relaxation, if it's over 3 meV lower. PBEsol was also searched again with its final run's settings, from parallel and mixed moments, and the lowest settled state is taken if it's over 3 meV lower, in that method alone and with no further relaxation. Another magnetic order may be lower still.", "tests": "Our sums gave free electrons' exact conductance within 1% in one, two and three dimensions, but they can miscount at a node or a small gap, usually upwards, unless the mesh there is very fine. Several metals' bulk conductances are within about 1% of those that a second code, our DFT code, gave by another method, and CoSi's and CuAl2's within 3%. A finer mesh moved most tested bulks' by at most about 1%. In six wires, of Cu, Ru, Mo, NiAl, CoSi and NbAs, a cutoff of 600 eV, 5 Å more vacuum or denser k-points in the self-consistent run moved r²SCAN's conductance by at most 1.3%, its excess energy by 0.2% and its work function by 0.09 eV (2%). Two other settings matter more. ", "lab_check": "The conductance hasn't been checked against measurements. The work functions missed our check, on 24 clean faces of ten elements, in films of 1.5 nm or more, against Derry, Kern and Worth's recommended values (as arXiv:1902.07811 quotes them). On average r²SCAN's were 0.28 eV (5.9%) off, PBEsol's 0.20 eV (4.2%) and RPBE's 0.41 eV (8.7%), mostly too low, where our mark was 5%. Their changes between faces were 38 to 43% off, against a mark of 35%, though about 89% had the right sign.", "results": {"PBEsol": {"ballistic_conductance_along": {"[10-10]": {"in_quanta_of_2e2_over_h": 7.89, "per_area_of_the_cross_section_per_fOhm_m2": 0.898, "the_bulk's_per_fOhm_m2": 1.09, "over_the_bulk's": 0.826, "quanta_with_the_chemical_potential_shifted_by_eV": {"-0.2": 7.04, "-0.1": 7.37, "+0.1": 7.68, "+0.2": 7.68}, "percent_in_the_up_spin": 51, "conductivity_over_the_bulk's_if_all_states_had_one_lifetime": 0.792}}, "density_of_states_at_the_chemical_potential_per_eV_and_atom_of_the_conductor": 1.07, "the_bulk's_density_of_states": 0.832, "work_function_eV": 4.47, "excess_energy_eV_per_atom": 0.853, "excess_energy_per_nominal_surface_J_m2": 3.08, "moments_in_the_atoms'_spheres_muB": {"least": 1.61, "most": 1.88, "sum": 48.04}}, "r²SCAN": {"lengths_scaled_by": 1.0093, "ballistic_conductance_along": {"[10-10]": {"in_quanta_of_2e2_over_h": 7.88, "per_area_of_the_cross_section_per_fOhm_m2": 0.881, "the_bulk's_per_fOhm_m2": 1.03, "over_the_bulk's": 0.856, "quanta_with_the_chemical_potential_shifted_by_eV": {"-0.2": 8.12, "-0.1": 8.11, "+0.1": 6.96, "+0.2": 6.79}, "percent_in_the_up_spin": 57, "conductivity_over_the_bulk's_if_all_states_had_one_lifetime": 0.731}}, "density_of_states_at_the_chemical_potential_per_eV_and_atom_of_the_conductor": 0.924, "the_bulk's_density_of_states": 0.786, "work_function_eV": 4.35, "excess_energy_eV_per_atom": 0.763, "excess_energy_per_nominal_surface_J_m2": 2.7, "moments_in_the_atoms'_spheres_muB": {"least": 1.82, "most": 2.04, "sum": 53.28}}, "RPBE": {"lengths_scaled_by": 1.0247, "ballistic_conductance_along": {"[10-10]": {"in_quanta_of_2e2_over_h": 8.46, "per_area_of_the_cross_section_per_fOhm_m2": 0.918, "the_bulk's_per_fOhm_m2": 1.04, "over_the_bulk's": 0.886, "quanta_with_the_chemical_potential_shifted_by_eV": {"-0.2": 6.45, "-0.1": 7.43, "+0.1": 7.75, "+0.2": 7.89}, "percent_in_the_up_spin": 55, "conductivity_over_the_bulk's_if_all_states_had_one_lifetime": 0.923}}, "density_of_states_at_the_chemical_potential_per_eV_and_atom_of_the_conductor": 1.09, "the_bulk's_density_of_states": 0.903, "work_function_eV": 4.15, "excess_energy_eV_per_atom": 0.669, "excess_energy_per_nominal_surface_J_m2": 2.3, "moments_in_the_atoms'_spheres_muB": {"least": 1.67, "most": 1.9, "sum": 49.32}}}, "agreement_on_the_conductance_per_area": {"[10-10]": {"range_across_methods_as_percent_of_their_mean": 4, "it_is": "below the bulk's in every method"}}, "inside_the_wire": {"about": "In PBEsol. The shares of the conductance along [10-10] weigh each state by its projections on the atoms' spheres, which favour d orbitals.", "a_bond_joins_atoms_of_the_ideal_cut_within_A": 2.92, "percent_of_the_bulk's_bonds_lost": 25, "mean_change_in_a_bond's_length_percent": -1.6, "widest_distance_across_between_nuclei_A": 8.5, "percent_of_atoms_that_lost_a_bond": 71, "percent_of_the_conductance_on_those": 74}, "structure_in_PBEsol": {"repeat_A": [[4.2504, 0.0, 0.0]], "currents'_directions": {"[10-10]": [1.0, 0.0, 0.0]}, "atoms_A": [["Co", 2.83, 4.327, 9.581], ["Co", 1.421, 4.327, 7.566], ["Co", 0.705, 5.573, 9.581], ["Co", 3.546, 5.573, 7.566], ["Co", 0.707, 3.15, 9.574], ["Co", 3.543, 3.15, 7.573], ["Co", 2.832, 6.75, 9.575], ["Co", 1.418, 6.75, 7.573], ["Co", 1.412, 1.879, 7.584], ["Co", 2.838, 1.879, 9.564], ["Co", 1.421, 4.366, 11.504], ["Co", 2.83, 4.366, 5.643], ["Co", 3.546, 5.534, 11.504], ["Co", 0.704, 5.534, 5.643], ["Co", 3.533, 3.104, 11.479], ["Co", 0.717, 3.104, 5.668], ["Co", 0.713, 8.021, 9.564], ["Co", 3.537, 8.021, 7.584], ["Co", 1.408, 6.796, 11.479], ["Co", 2.842, 6.796, 5.669], ["Co", 1.433, 2.028, 11.464], ["Co", 2.817, 2.028, 5.683], ["Co", 3.556, 0.815, 7.612], ["Co", 0.694, 0.815, 9.535], ["Co", 3.558, 7.872, 11.464], ["Co", 0.692, 7.872, 5.684], ["Co", 2.819, 9.085, 9.535], ["Co", 1.431, 9.085, 7.612]], "their_moments_muB": [1.63, 1.63, 1.63, 1.63, 1.61, 1.6, 1.6, 1.61, 1.65, 1.65, 1.7, 1.7, 1.7, 1.7, 1.7, 1.7, 1.65, 1.65, 1.7, 1.7, 1.84, 1.84, 1.87, 1.87, 1.84, 1.84, 1.87, 1.87]}, "run_times": ["PBEsol relaxation of a bulk crystal, in VASP, 2 runs (2 atoms): 19 to 57 s each on 16 vCPUs (AMD EPYC).", "PBEsol bands of a bulk crystal, in VASP (2 atoms): 169 s on 16 vCPUs (AMD EPYC).", "r²SCAN relaxation of a bulk crystal, in VASP, 2 runs (2 atoms): 47 to 175 s each on 16 vCPUs (AMD EPYC).", "r²SCAN bands of a bulk crystal, in VASP (2 atoms): 511 s on 16 vCPUs (AMD EPYC).", "RPBE relaxation of a bulk crystal, in VASP, 2 runs (2 atoms): 31 to 58 s each on 16 vCPUs (AMD EPYC).", "RPBE bands of a bulk crystal, in VASP (2 atoms): 154 s on 16 vCPUs (AMD EPYC).", "PBEsol relaxation of a wire, in VASP, 3 runs (28 atoms): 468 to 1,575 s each on 32 vCPUs (AMD EPYC, Intel Xeon).", "PBEsol single point of a wire, in VASP, 5 runs (28 atoms): 403 to 926 s each on 32 vCPUs (AMD EPYC, Intel Xeon).", "PBEsol bands of a wire, in VASP (28 atoms): 3,177 s on 32 vCPUs (AMD EPYC).", "PBEsol single point of a bulk crystal, in VASP (2 atoms): 155 s on 16 vCPUs (Intel Xeon).", "r²SCAN bands of a wire, in VASP (28 atoms): 2,874 s on 32 vCPUs (AMD EPYC).", "r²SCAN single point of a wire, in VASP (28 atoms): 2,490 s on 32 vCPUs (AMD EPYC).", "r²SCAN single point of a bulk crystal, in VASP (2 atoms): 481 s on 16 vCPUs (AMD EPYC).", "RPBE bands of a wire, in VASP (28 atoms): 2,003 s on 32 vCPUs (Intel Xeon).", "RPBE single point of a wire, in VASP (28 atoms): 1,026 s on 32 vCPUs (Intel Xeon).", "RPBE single point of a bulk crystal, in VASP (2 atoms): 329 s on 16 vCPUs (AMD EPYC)."]}